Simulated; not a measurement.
{"material": "amorphous Mg₀.₆Zr₀.₄O₁.₄ on monolayer MoS₂", "family": "amorphous insulators on monolayer channels", "design": {"channel": "MoS2", "host": "Mg", "guest": "Zr", "share": 0.4, "nitrogen": 0}, "what": "one periodic stack of partly crystallised Mg₀.₆Zr₀.₄O₁.₄ and monolayer MoS₂, with two interfaces", "formula": "Mg31Mo12Zr21H8O77S24", "method": "A stack is periodic, with one perfect trigonal prismatic sheet of 12 formula units between the two faces of a film of the insulator. The film was melted and quenched alone by the learned potential PET-MAD, with every mass set to 25 u, and four hydrogens on each face, which extra anions balance (two H₂O in an oxide). Restraints kept it within 21 Å, the anions apart, and each hydrogen on an anion near its face. That potential, with D3's dispersion, laid the sheet on the film and set the stack's height. Then r²SCAN+rVV10 relaxed its atoms for up to about eight steps at Γ, and r²SCAN at one other k-point lined up the sheet and the film's middle by the potentials at their atoms. The insulator's edges are medians over 6 cells of the glass alone, which PET-MAD quenched and r²SCAN relaxed. They are from PBE0 with 1/ε∞ of exact exchange, in one snapshot of PET-MAD's zero-point and 300 K vibrations. The sheet is cut from the 2H crystal, as r²SCAN+rVV10 relaxes that. Its edges are the free sheet's in HSE06, each moved as spin–orbit coupling moves r²SCAN's. The code is our DFT code, but for the crystal, the spin–orbit shifts and the glass's ε∞, which are VASP's.", "check_against_measurements": {"summary": "This method failed its check, against 20 barriers for holes by photoemission on MoS₂ and WS₂ of one or more layers. A change of insulator was 1.31 eV off (root mean square), where 0.5 was allowed and predicting no change gives 1.28. The values were 1.0 eV off, and the worst, one each of TiO₂ and ZnO, 2.5 eV. Three changes of channel on silica were 0.95 eV off, against 0.57. Six conduction edges by internal photoemission were from 0.4 eV too low to 1.4 eV too high. These figures are from before hydrogen was tethered to the anions in the melt. The channel's gap, which the barrier for electrons subtracts, is unchecked, as are the density, the permittivity and the bonds.", "properties": {}}, "caveats": ["The barriers rest on the dipoles of the film's faces, which the potential and the assumed amount of hydrogen set, and the standard errors leave that out. The potential feels no long-range field, and nothing keeps a film unpolarised. So a stack's barriers are for the film's middle, between faces whose own can differ by 2 eV. An insulator that is grown on a sheet may meet it quite differently, and its screening of the sheet's gap isn't included.", "A stack has a gap if r²SCAN gives it over 0.3 eV at its one k-point. The others are averaged in, and the mean is unsound if they are the majority.", "By our own rule, a cell is partly crystallised if its cations' strongest Bragg peak is over half a perfect crystal's. Glassy ones have 0.15 to 0.4 of it, and some lie between.", "The hybrid's gaps of these glasses can miss those of real films by about 2 eV either way. Silica's is 9.9 eV against a measured 8.9 (Afanas'ev and Stesmans, 2000).", "The quick quench leaves defects in some films, such as molecules of water, or silicon with under four anions."], "this_stack": {"electron_barrier_ev": 3.209, "hole_barrier_ev": 0.721, "r2scan_gap_at_one_k_point_ev": 0.863}, "mean_of_all_stacks": {"electron_barrier_ev": 2.899, "hole_barrier_ev": 1.03, "percent_with_a_gap": 100.0}, "partly_crystallised": true, "strongest_bragg_peak_of_the_cations": 0.607, "closest_pair_across_without_hydrogen": {"atoms": "S–O", "angstrom": 3.08}, "hydrogens_on_no_anion": 0, "quench_ps": 15.3, "structure_from_learned_potential": {"lattice_angstrom": [[11.0, 0.0, 0.0], [-5.5, 9.526, 0.0], [0.0, 0.0, 25.045]], "sites_fractional": [["Mo", 0.173, 0.6775, 0.0665], ["S", 0.8399, 0.3438, 0.0044], ["S", 0.8406, 0.3446, 0.1288], ["Mo", 0.3384, 0.0095, 0.0675], ["S", 0.0067, 0.6784, 0.0048], ["S", 0.0067, 0.6767, 0.1288], ["Mo", 0.1725, 0.1767, 0.0668], ["S", 0.8414, 0.8444, 0.005], ["S", 0.8394, 0.844, 0.1292], ["Mo", 0.338, 0.5092, 0.0661], ["S", 0.0059, 0.1763, 0.0047], ["S", 0.006, 0.1774, 0.1289], ["Mo", 0.5064, 0.8458, 0.0666], ["S", 0.1719, 0.5104, 0.0043], ["S", 0.1727, 0.5106, 0.1283], ["Mo", 0.5062, 0.344, 0.0667], ["S", 0.1729, 0.01, 0.0053], ["S", 0.1728, 0.0117, 0.13], ["Mo", 0.675, 0.6773, 0.0668], ["S", 0.3392, 0.3425, 0.0041], ["S", 0.3377, 0.3446, 0.1282], ["Mo", 0.8397, 0.0102, 0.0669], ["S", 0.508, 0.6779, 0.0057], ["S", 0.5053, 0.6777, 0.1276], ["Mo", 0.6749, 0.1775, 0.0668], ["S", 0.3394, 0.845, 0.0048], ["S", 0.3393, 0.8433, 0.129], ["Mo", 0.8405, 0.5102, 0.0665], ["S", 0.5063, 0.1763, 0.006], ["S", 0.5074, 0.1764, 0.1284], ["Mo", 0.0069, 0.8441, 0.0675], ["S", 0.6737, 0.5102, 0.0045], ["S", 0.675, 0.5111, 0.1285], ["Mo", 0.0057, 0.3435, 0.0666], ["S", 0.6739, 0.011, 0.0046], ["S", 0.6736, 0.0108, 0.1289], ["O", 0.8945, 0.5818, 0.8002], ["O", 0.1499, 0.2434, 0.2972], ["Zr", 0.9436, 0.7934, 0.5499], ["O", 0.6871, 0.2868, 0.3141], ["O", 0.2423, 0.5572, 0.694], ["Mg", 0.8958, 0.2349, 0.6438], ["O", 0.9211, 0.0779, 0.609], ["O", 0.7729, 0.0844, 0.524], ["Mg", 0.2543, 0.9247, 0.6465], ["Mg", 0.0509, 0.1497, 0.5474], ["Mg", 0.4096, 0.2515, 0.8304], ["Mg", 0.4451, 0.0441, 0.4602], ["Zr", 0.1182, 0.035, 0.4299], ["O", 0.4144, 0.4268, 0.5265], ["Mg", 0.4927, 0.7592, 0.3306], ["Mg", 0.0794, 0.0683, 0.7732], ["O", 0.4048, 0.5712, 0.7909], ["Zr", 0.1491, 0.0732, 0.2775], ["Mg", 0.3857, 0.7486, 0.5614], ["Zr", 0.5212, 0.805, 0.4552], ["O", 0.2161, 0.2274, 0.5997], ["O", 0.8576, 0.3859, 0.511], ["O", 0.2902, 0.2353, 0.442], ["Mg", 0.9894, 0.7744, 0.3312], ["O", 0.9894, 0.104, 0.4034], ["Zr", 0.0633, 0.0678, 0.6572], ["O", 0.5874, 0.4339, 0.5987], ["Zr", 0.578, 0.587, 0.7425], ["O", 0.7697, 0.1062, 0.7027], ["O", 0.4104, 0.1036, 0.7813], ["Zr", 0.4227, 0.2623, 0.5692], ["O", 0.0685, 0.4146, 0.6087], ["Mg", 0.3129, 0.4101, 0.3274], ["Zr", 0.2344, 0.401, 0.7527], ["Zr", 0.4164, 0.2287, 0.7138], ["Zr", 0.0708, 0.5814, 0.6506], ["O", 0.2137, 0.0531, 0.7077], ["O", 0.027, 0.9789, 0.5082], ["O", 0.8057, 0.0718, 0.3282], ["O", 0.5071, 0.1882, 0.5168], ["Mg", 0.5541, 0.7436, 0.8351], ["Mg", 0.7045, 0.2219, 0.5392], ["O", 0.0393, 0.7051, 0.5115], ["O", 0.2328, 0.576, 0.4997], ["Mg", 0.2603, 0.5943, 0.838], ["O", 0.7436, 0.5864, 0.7089], ["O", 0.1595, 0.7597, 0.3267], ["O", 0.3324, 0.5917, 0.3005], ["O", 0.7335, 0.8818, 0.4402], ["O", 0.7627, 0.6576, 0.504], ["O", 0.23, 0.7354, 0.8051], ["O", 0.7716, 0.765, 0.5993], ["O", 0.0203, 0.582, 0.4144], ["O", 0.5856, 0.7655, 0.711], ["O", 0.4823, 0.3995, 0.3379], ["Mg", 0.2581, 0.4276, 0.6314], ["O", 0.9151, 0.6043, 0.618], ["O", 0.1024, 0.4341, 0.7976], ["O", 0.7369, 0.2468, 0.614], ["O", 0.0045, 0.4298, 0.3207], ["Zr", 0.5807, 0.6063, 0.562], ["Zr", 0.2394, 0.8946, 0.7661], ["O", 0.5476, 0.9102, 0.6193], ["Mg", 0.0039, 0.2561, 0.3461], ["O", 0.4044, 0.1367, 0.6335], ["Mg", 0.8457, 0.9245, 0.3469], ["O", 0.3931, 0.9189, 0.7033], ["O", 0.3894, 0.8592, 0.4985], ["O", 0.9625, 0.9103, 0.2854], ["Zr", 0.7485, 0.4147, 0.7625], ["O", 0.7514, 0.2588, 0.7994], ["Mg", 0.4983, 0.2538, 0.2971], ["Mg", 0.6448, 0.5754, 0.3051], ["O", 0.9225, 0.821, 0.3996], ["Zr", 0.857, 0.4474, 0.3552], ["O", 0.0842, 0.9085, 0.8027], ["O", 0.2088, 0.4266, 0.3888], ["O", 0.0681, 0.9024, 0.6162], ["O", 0.1, 0.7405, 0.709], ["Mg", 0.8915, 0.7432, 0.6657], ["O", 0.6081, 0.018, 0.4295], ["Zr", 0.3163, 0.9447, 0.345], ["O", 0.0788, 0.235, 0.7054], ["Mg", 0.498, 0.3237, 0.4082], ["O", 0.4999, 0.6071, 0.4403], ["O", 0.2395, 0.9248, 0.4327], ["O", 0.5529, 0.3977, 0.7811], ["O", 0.35, 0.7429, 0.3987], ["O", 0.5708, 0.7752, 0.5312], ["O", 0.5016, 0.1896, 0.8788], ["O", 0.555, 0.583, 0.2401], ["O", 0.168, 0.0203, 0.3529], ["O", 0.9031, 0.0738, 0.7938], ["O", 0.8266, 0.5923, 0.3192], ["O", 0.3959, 0.4075, 0.6983], ["Mg", 0.7199, 0.9366, 0.5812], ["O", 0.7058, 0.7331, 0.7992], ["Mg", 0.7651, 0.9398, 0.7331], ["Mg", 0.8942, 0.7552, 0.7909], ["O", 0.333, 0.0675, 0.2779], ["O", 0.4253, 0.6122, 0.6098], ["Zr", 0.7178, 0.6803, 0.4212], ["O", 0.6577, 0.7359, 0.3471], ["O", 0.4074, 0.6671, 0.8894], ["O", 0.8308, 0.2577, 0.4012], ["O", 0.4918, 0.9349, 0.3187], ["Zr", 0.6578, 0.1117, 0.3505], ["O", 0.4853, 0.3379, 0.2299], ["O", 0.2536, 0.2478, 0.7915], ["Zr", 0.1897, 0.7225, 0.4583], ["O", 0.0773, 0.2851, 0.4942], ["O", 0.616, 0.2836, 0.6988], ["Mg", 0.7365, 0.4178, 0.6374], ["Mg", 0.1787, 0.5881, 0.3492], ["Mg", 0.5733, 0.11, 0.8245], ["Zr", 0.2727, 0.4192, 0.4615], ["O", 0.9266, 0.4353, 0.7108], ["Zr", 0.8291, 0.105, 0.4493], ["Mg", 0.8959, 0.2407, 0.7589], ["O", 0.5663, 0.9305, 0.8389], ["O", 0.9252, 0.9158, 0.7099], ["Mg", 0.6028, 0.0992, 0.6636], ["Mg", 0.859, 0.5344, 0.4751], ["Mg", 0.0576, 0.5816, 0.7692], ["O", 0.2507, 0.7455, 0.6167], ["Zr", 0.4231, 0.7635, 0.6729], ["O", 0.4752, 0.1382, 0.3847], ["O", 0.7053, 0.4826, 0.4194], ["Mg", 0.0394, 0.4252, 0.5301], ["H", 0.331, 0.5934, 0.2621], ["H", 0.5145, 0.4477, 0.2277], ["H", 0.4997, 0.3067, 0.1958], ["H", 0.6042, 0.6465, 0.2114], ["H", 0.5014, 0.8962, 0.8687], ["H", 0.871, 0.0594, 0.8301], ["H", 0.5281, 0.209, 0.9157], ["H", 0.4102, 0.6701, 0.9276]]}, "structure_after_r2scan": {"lattice_angstrom": [[11.0, 0.0, 0.0], [-5.5, 9.526, 0.0], [0.0, 0.0, 25.045]], "sites_fractional": [["Mo", 0.1951, 0.7007, 0.0668], ["S", 0.8626, 0.3675, 0.0041], ["S", 0.8625, 0.3674, 0.1293], ["Mo", 0.3606, 0.0328, 0.0669], ["S", 0.0285, 0.7008, 0.0045], ["S", 0.0283, 0.7001, 0.1293], ["Mo", 0.1952, 0.201, 0.0665], ["S", 0.8621, 0.8669, 0.0044], ["S", 0.8616, 0.8672, 0.1294], ["Mo", 0.3615, 0.5341, 0.0663], ["S", 0.0283, 0.2003, 0.0043], ["S", 0.0284, 0.2004, 0.1291], ["Mo", 0.5287, 0.8686, 0.0666], ["S", 0.1945, 0.5339, 0.0043], ["S", 0.1954, 0.534, 0.1291], ["Mo", 0.5283, 0.368, 0.0667], ["S", 0.1947, 0.0335, 0.0045], ["S", 0.1945, 0.0345, 0.1296], ["Mo", 0.6958, 0.7007, 0.0669], ["S", 0.3618, 0.3675, 0.0038], ["S", 0.3609, 0.3685, 0.1286], ["Mo", 0.8616, 0.0334, 0.0667], ["S", 0.5303, 0.702, 0.005], ["S", 0.5278, 0.7016, 0.1286], ["Mo", 0.6972, 0.2008, 0.0665], ["S", 0.3614, 0.8674, 0.0042], ["S", 0.3616, 0.867, 0.1293], ["Mo", 0.8621, 0.5335, 0.0666], ["S", 0.5288, 0.2004, 0.0054], ["S", 0.5296, 0.1993, 0.1279], ["Mo", 0.0282, 0.8671, 0.067], ["S", 0.6953, 0.534, 0.0043], ["S", 0.696, 0.5338, 0.1289], ["Mo", 0.0285, 0.3673, 0.0667], ["S", 0.6958, 0.0341, 0.004], ["S", 0.6957, 0.034, 0.1292], ["O", 0.8876, 0.5695, 0.8032], ["O", 0.1424, 0.2375, 0.2963], ["Zr", 0.9346, 0.78, 0.5532], ["O", 0.6811, 0.2772, 0.3123], ["O", 0.2351, 0.5523, 0.6946], ["Mg", 0.8892, 0.2301, 0.6413], ["O", 0.917, 0.074, 0.6081], ["O", 0.7605, 0.0763, 0.5241], ["Mg", 0.2518, 0.9212, 0.6454], ["Mg", 0.0477, 0.141, 0.5465], ["Mg", 0.4016, 0.2426, 0.8298], ["Mg", 0.4382, 0.0389, 0.4594], ["Zr", 0.1081, 0.0247, 0.4312], ["O", 0.4062, 0.4222, 0.527], ["Mg", 0.4835, 0.7514, 0.3323], ["Mg", 0.0689, 0.0588, 0.7722], ["O", 0.3982, 0.5636, 0.7918], ["Zr", 0.1425, 0.0653, 0.2805], ["Mg", 0.383, 0.7501, 0.5629], ["Zr", 0.5147, 0.8011, 0.4558], ["O", 0.212, 0.2228, 0.5993], ["O", 0.8499, 0.3742, 0.5063], ["O", 0.2806, 0.2276, 0.4433], ["Mg", 0.9797, 0.7629, 0.3309], ["O", 0.9797, 0.0938, 0.4031], ["Zr", 0.0592, 0.0639, 0.6561], ["O", 0.5793, 0.4295, 0.5991], ["Zr", 0.576, 0.5799, 0.7439], ["O", 0.7653, 0.1059, 0.7005], ["O", 0.4027, 0.0948, 0.7814], ["Zr", 0.4163, 0.2585, 0.5686], ["O", 0.0625, 0.4097, 0.6078], ["Mg", 0.3032, 0.4026, 0.3276], ["Zr", 0.2288, 0.3937, 0.7524], ["Zr", 0.4097, 0.2225, 0.7136], ["Zr", 0.0664, 0.5744, 0.6498], ["O", 0.2078, 0.0463, 0.708], ["O", 0.0214, 0.9675, 0.5096], ["O", 0.7986, 0.0635, 0.325], ["O", 0.4997, 0.1839, 0.5159], ["Mg", 0.5465, 0.7349, 0.835], ["Mg", 0.6966, 0.2173, 0.5386], ["O", 0.0295, 0.6944, 0.5106], ["O", 0.2224, 0.5669, 0.4987], ["Mg", 0.2535, 0.5874, 0.8367], ["O", 0.7376, 0.5762, 0.7083], ["O", 0.153, 0.7545, 0.3247], ["O", 0.3263, 0.5852, 0.3], ["O", 0.7276, 0.8772, 0.4413], ["O", 0.7542, 0.6476, 0.5046], ["O", 0.2217, 0.7298, 0.8057], ["O", 0.7624, 0.7613, 0.5977], ["O", 0.015, 0.5764, 0.4118], ["O", 0.5805, 0.7612, 0.7156], ["O", 0.4715, 0.3911, 0.338], ["Mg", 0.2523, 0.4223, 0.6304], ["O", 0.9121, 0.6033, 0.6176], ["O", 0.0957, 0.4269, 0.7972], ["O", 0.7328, 0.249, 0.6129], ["O", 0.9984, 0.4236, 0.3184], ["Zr", 0.5748, 0.6025, 0.5623], ["Zr", 0.2303, 0.8887, 0.7657], ["O", 0.5423, 0.9053, 0.6209], ["Mg", 0.9942, 0.2477, 0.3449], ["O", 0.4001, 0.1322, 0.6336], ["Mg", 0.8386, 0.9179, 0.3467], ["O", 0.3794, 0.9062, 0.7042], ["O", 0.3814, 0.8531, 0.4982], ["O", 0.9561, 0.9017, 0.2856], ["Zr", 0.7427, 0.4063, 0.7625], ["O", 0.7448, 0.2502, 0.7993], ["Mg", 0.49, 0.2439, 0.3003], ["Mg", 0.6363, 0.566, 0.3067], ["O", 0.9151, 0.813, 0.3992], ["Zr", 0.85, 0.4391, 0.3533], ["O", 0.0751, 0.9013, 0.8044], ["O", 0.2017, 0.4209, 0.3888], ["O", 0.0643, 0.8964, 0.6173], ["O", 0.0847, 0.7326, 0.7096], ["Mg", 0.9089, 0.7403, 0.6744], ["O", 0.6014, 0.0128, 0.4283], ["Zr", 0.31, 0.9362, 0.3454], ["O", 0.0751, 0.2317, 0.7046], ["Mg", 0.4901, 0.3177, 0.409], ["O", 0.4921, 0.6022, 0.4408], ["O", 0.2325, 0.917, 0.4322], ["O", 0.5475, 0.3898, 0.782], ["O", 0.3433, 0.7384, 0.3979], ["O", 0.5614, 0.7692, 0.5314], ["O", 0.4931, 0.1802, 0.8793], ["O", 0.5627, 0.5816, 0.2379], ["O", 0.1642, 0.016, 0.3545], ["O", 0.893, 0.0662, 0.7924], ["O", 0.8199, 0.5814, 0.3158], ["O", 0.3921, 0.4026, 0.6993], ["Mg", 0.7142, 0.9297, 0.5806], ["O", 0.6964, 0.7108, 0.8051], ["Mg", 0.7618, 0.9406, 0.7288], ["Mg", 0.8872, 0.7422, 0.8056], ["O", 0.3261, 0.06, 0.2775], ["O", 0.4207, 0.6092, 0.6117], ["Zr", 0.7109, 0.6773, 0.4231], ["O", 0.6503, 0.7281, 0.3477], ["O", 0.3978, 0.6548, 0.8903], ["O", 0.8269, 0.2503, 0.3987], ["O", 0.4851, 0.9276, 0.318], ["Zr", 0.6523, 0.1033, 0.3494], ["O", 0.4987, 0.3353, 0.2306], ["O", 0.2457, 0.2394, 0.7914], ["Zr", 0.181, 0.7146, 0.4583], ["O", 0.0657, 0.2741, 0.4934], ["O", 0.609, 0.2764, 0.6993], ["Mg", 0.7296, 0.4181, 0.6383], ["Mg", 0.1699, 0.5814, 0.3491], ["Mg", 0.5662, 0.1021, 0.8235], ["Zr", 0.265, 0.4123, 0.4615], ["O", 0.9202, 0.4312, 0.7108], ["Zr", 0.8251, 0.1033, 0.4502], ["Mg", 0.8924, 0.2377, 0.7574], ["O", 0.5575, 0.9219, 0.8394], ["O", 0.922, 0.9167, 0.709], ["Mg", 0.5985, 0.0984, 0.6617], ["Mg", 0.8525, 0.5278, 0.4731], ["Mg", 0.0508, 0.5751, 0.7688], ["O", 0.2443, 0.7397, 0.6175], ["Zr", 0.4191, 0.7563, 0.6743], ["O", 0.469, 0.1342, 0.3828], ["O", 0.6996, 0.4797, 0.4171], ["Mg", 0.0308, 0.4166, 0.5288], ["H", 0.3232, 0.5886, 0.2616], ["H", 0.5288, 0.4431, 0.227], ["H", 0.5383, 0.3092, 0.2016], ["H", 0.6298, 0.6536, 0.2149], ["H", 0.4798, 0.8833, 0.8645], ["H", 0.8586, 0.0531, 0.8285], ["H", 0.5388, 0.2196, 0.9125], ["H", 0.4006, 0.6845, 0.9263]]}, "definitions": "The barrier for holes is the channel's valence edge less the insulator's, and that for electrons is the insulator's conduction edge less the channel's. By our own rule, the glass's valence edge passes over one filled level for every 20 anions, which in oxides usually puts it 0.2 to 0.7 eV under the highest, and with nitrogen can put it further. Its conduction edge passes over up to as many empty levels that are spread over fewer than ten atoms.", "run_times": ["r²SCAN and HSE06 on the channel in our DFT code, 2 runs (3 to 12 atoms): 8 to 30 s each on 16 vCPUs (AMD EPYC, Intel Xeon).", "melt, quench and vibrations of the glass with PET-MAD, 6 runs (113 atoms): 1,947 to 2,046 s each on 4 vCPUs (AMD EPYC).", "r²SCAN relaxation of the glass in our DFT code, 6 runs (113 atoms): 136 to 338 s each on 16 vCPUs (AMD EPYC, Intel Xeon).", "levels of the glass in our DFT code, once with HSE06 and twice with dielectric-dependent PBE0, 6 runs (113 atoms): 216 to 600 s each on 16 vCPUs (AMD EPYC, Intel Xeon).", "melt and quench of the film with PET-MAD, 16 runs (137 atoms): 1,889 to 3,010 s each on 4 vCPUs (AMD EPYC).", "relaxation of the sheet on the film with PET-MAD and D3, 16 runs (173 atoms): 485 to 681 s each on 4 vCPUs (AMD EPYC).", "r²SCAN+rVV10 relaxation of the stack in our DFT code, 16 runs (173 atoms): 61 to 144 s each on 16 vCPUs (AMD EPYC, Intel Xeon)."]}